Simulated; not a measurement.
{"material": "amorphous SiO₂/largely crystalline HfO₂ with an oxide layer of 75% Ce and 25% Nb", "family": "dipole layers between amorphous silica and largely crystalline hafnia", "design": {"dopant": "Nb", "codopant": "Ce", "share": 75}, "added_cations_1e14_per_cm2": {"Ce": 5.44, "Nb": 1.81}, "method": "Learned potentials made this structure. NEP89 quenched the two films, and PET-MAD relaxed them, and then, with every mass set to 25 u, melted the middle of the stack at 5000 K, held it at 3200 K for 4.5 ps, cooled it to 1400 K in 9 ps and then to 100 K, and relaxed it. r²SCAN at 500 eV (PAW, Γ point, dipole correction) then relaxed it for up to 12 steps, towards 0.12 eV/Å. Atoms tagged 0 stayed where the potentials put them, and those tagged 2 moved as one body. The undoped stacks' and crystalline oxides' values were calculated beforehand in the DFT code, with the same PAW files. A threshold shift is the vacuum step of a blank, which is the same stack with a layer of HfO₂, less this stack's.", "check_against_measurements": "This method missed its check: for six elements, differences between mean shifts were 0.32 V off, where 0.25 was allowed and predicting no change gives 0.44. That supports a large change's direction, and not its size. The other quantities are unchecked. No measured shift was compared for Ce. No measured shift was compared for Nb.", "limits": "There is no silicon channel, gate metal or fixed charge, and the layer was put at the interface by hand. The potentials have no explicit long-range electrostatics. PET-MAD's energies favour large dipoles more than r²SCAN's do, so it probably exaggerates differences between layers. The slab's free faces can set its gap. The melt's height is fixed by an assumed volume for each oxide, which the added thickness mostly repeats.", "note": "This is one small glass. Its step scatters from glass to glass by 0.6 to 1.2 V, depending on the layer, so only the mean of many is a prediction. A state's shares are as the DFT code divides it among the atoms, and another division would give other shares.", "zero_of_the_shifts": "The blank only adds HfO₂ to HfO₂, which should shift nothing, yet its vacuum step lies 0.26 ± 0.05 V from that of the stack with no layer, for an unknown cause. So the zero of these shifts is unsure by about that much, and those from the blank were mostly more negative than the measured ones.", "threshold_shift_of_all_cells_V": {"mean": -0.548, "standard_error": 0.058, "cells": 121, "mean_from_the_stack_with_no_layer": -0.285}, "r2SCAN": {"vacuum_step_hafnia_less_silica_eV": -1.441, "slab_gap_eV": 1.006, "highest_filled_state_shares": {"Si": 0.0, "O": 0.94, "Hf": 0.05, "Ce": 0.01, "Nb": 0.0}, "lowest_empty_state_shares": {"Si": 0.0, "O": 0.04, "Hf": 0.0, "Ce": 0.96, "Nb": 0.0}, "threshold_shift_V": -0.032, "largest_force_left_eV_per_angstrom": 0.072, "dopants": {"Ce": {"effective_coordination_number": 4.82, "oxygen_bond_angstrom": 2.221, "share_of_its_oxygens_on_Si": 0.44, "share_of_its_oxygens_on_Hf": 0.4}, "Nb": {"effective_coordination_number": 5.02, "oxygen_bond_angstrom": 1.948, "share_of_its_oxygens_on_Si": 0.09, "share_of_its_oxygens_on_Hf": 0.64}}, "Si_O_Si_bridges": 42, "oxygens_on_one_Si": 12, "O_O_bonds": 0}, "structure_from_the_learned_potentials": {"cell_angstrom": [10.5, 10.5, 29.0], "elements": "Si Si O O O O O Si O O Si O O O Si O O O Si O O Si Si O O O O Si O O O O Si O Si O Si O Si O O O O O Si O Si Si Si O O Si Si O O O O O O Si O O O O O Si O Si Si O Si O O O O Hf O Hf Hf Hf O O O O O O Hf Hf Hf O O O Hf Hf Hf O O O O O Hf O O O O Hf Hf O O Hf O Hf O O O Hf Hf O O O Hf Hf O O Hf O Hf Hf O Hf O Hf O O O O O O O O O O O O O O O O O O Ce Ce O O Nb O O Nb O O O Ce O Ce O O Ce O Ce", "tags": "0001110101000000110010010001101100011110110111111000000001011011000101102221221221121121121221121121222211112222121212121211112221221111111122221111111111111111111111111", "positions_angstrom": [[7.484, 8.54, 5.978], [7.099, 0.85, 5.967], [1.597, 6.34, 5.636], [6.199, 0.957, 12.031], [5.716, 2.074, 14.235], [8.52, 10.476, 11.288], [4.735, 9.194, 8.644], [2.33, 10.326, 10.816], [6.748, 2.186, 5.1], [2.963, 1.021, 9.937], [2.865, 2.581, 6.103], [6.34, 3.605, 7.211], [8.898, 7.745, 6.025], [1.711, 3.65, 5.666], [1.023, 4.974, 6.277], [5.766, 0.5, 6.866], [6.938, 9.205, 14.201], [6.03, 3.55, 11.905], [5.43, 6.338, 5.742], [4.28, 2.982, 5.463], [9.955, 4.648, 9.523], [6.027, 9.98, 8.117], [9.657, 0.68, 7.797], [1.636, 3.222, 9.886], [5.428, 6.012, 7.357], [2.886, 7.628, 7.592], [1.308, 4.886, 7.879], [6.76, 8.066, 13.063], [2.914, 7.095, 13.556], [9.919, 5.189, 6.085], [6.614, 0.102, 9.508], [9.258, 3.403, 19.453], [6.574, 5.019, 7.993], [10.076, 2.051, 8.591], [5.82, 3.424, 5.67], [4.326, 3.182, 9.882], [6.926, 10.342, 11.08], [0.109, 6.399, 12.827], [4.248, 6.846, 14.499], [6.456, 7.503, 5.312], [4.296, 5.394, 11.249], [1.427, 6.351, 10.117], [7.07, 8.876, 7.526], [4.163, 8.133, 15.528], [5.257, 4.255, 10.663], [6.364, 4.805, 9.578], [9.668, 7.696, 12.568], [6.565, 2.362, 12.867], [9.821, 9.834, 10.545], [3.097, 2.569, 7.702], [2.08, 8.963, 5.506], [1.762, 10.338, 6.337], [2.645, 7.499, 5.988], [8.332, 1.097, 6.986], [2.472, 10.2, 7.781], [7.482, 9.965, 5.166], [10.321, 6.966, 8.036], [2.562, 8.914, 10.015], [4.007, 6.961, 5.298], [0.503, 5.785, 8.96], [3.191, 10.286, 12.175], [2.395, 1.121, 5.582], [9.574, 10.018, 8.941], [2.848, 0.272, 17.638], [0.201, 0.15, 6.666], [9.241, 6.435, 6.915], [7.943, 5.784, 7.606], [10.484, 3.101, 9.792], [3.154, 8.936, 8.514], [0.724, 0.026, 10.986], [2.983, 2.507, 9.317], [5.884, 4.93, 5.014], [5.567, 4.143, 21.97], [5.57, 7.643, 21.963], [8.095, 0.65, 22.164], [0.62, 4.13, 19.377], [8.092, 7.648, 22.161], [4.311, 0.643, 23.547], [6.107, 0.717, 19.853], [9.56, 4.146, 23.559], [2.841, 7.64, 22.154], [8.086, 2.566, 13.239], [1.827, 2.583, 20.305], [0.32, 0.656, 21.966], [9.314, 4.385, 15.01], [0.088, 3.605, 17.401], [4.312, 4.141, 23.552], [9.795, 5.466, 16.638], [2.632, 0.69, 19.589], [5.601, 2.395, 23.927], [8.106, 5.834, 17.895], [0.316, 4.143, 21.976], [9.561, 7.646, 23.548], [0.939, 7.481, 19.611], [9.21, 2.003, 17.569], [3.161, 2.389, 23.982], [1.443, 9.558, 20.346], [10.282, 1.062, 16.047], [0.352, 9.398, 23.91], [2.621, 4.226, 18.364], [1.729, 9.394, 22.443], [0.319, 7.642, 21.965], [2.845, 0.646, 22.156], [3.162, 9.391, 23.968], [8.368, 0.758, 18.984], [9.84, 10.464, 20.024], [7.364, 4.279, 19.223], [1.445, 5.751, 20.45], [8.411, 5.901, 23.98], [9.564, 0.647, 23.55], [5.572, 0.653, 21.968], [1.725, 2.393, 22.456], [2.752, 7.74, 18.866], [5.6, 9.394, 23.914], [4.29, 9.819, 19.728], [6.977, 5.896, 22.452], [3.927, 3.946, 19.95], [8.092, 4.146, 22.173], [1.362, 5.702, 15.962], [3.162, 5.896, 23.978], [4.321, 7.631, 20.148], [6.979, 9.398, 22.451], [0.719, 9.24, 16.468], [10.07, 8.82, 13.689], [7.671, 7.601, 18.957], [6.897, 2.474, 20.382], [4.31, 7.641, 23.542], [1.724, 5.89, 22.455], [8.414, 9.397, 23.979], [2.823, 4.236, 16.355], [0.351, 5.898, 23.926], [6.977, 2.397, 22.458], [0.446, 0.935, 18.75], [7.263, 6.022, 20.31], [1.455, 4.031, 12.891], [4.256, 1.877, 19.915], [5.612, 7.583, 18.66], [7.426, 3.064, 17.375], [5.775, 0.785, 17.896], [4.08, 5.438, 15.253], [8.413, 2.396, 23.986], [5.6, 5.895, 23.919], [0.353, 2.393, 23.929], [2.841, 4.142, 22.17], [4.043, 5.816, 20.598], [6.328, 8.93, 11.698], [7.844, 0.929, 16.133], [5.56, 7.072, 13.536], [4.66, 3.089, 16.564], [5.447, 4.265, 18.86], [4.781, 9.243, 17.353], [1.179, 7.794, 15.059], [9.576, 8.532, 19.419], [7.447, 8.73, 17.251], [6.048, 1.96, 16.339], [2.177, 2.434, 15.778], [4.98, 0.252, 15.738], [1.629, 0.64, 16.148], [7.021, 9.381, 20.33], [2.366, 10.255, 14.719], [8.104, 7.222, 12.753], [8.709, 9.483, 15.713], [9.897, 2.746, 11.23], [2.259, 5.626, 11.914], [9.619, 7.284, 15.808], [9.84, 8.288, 11.047], [9.788, 3.879, 13.103], [0.162, 6.046, 18.456], [4.536, 10.359, 13.763]]}, "structure_after_r2SCAN": {"cell_angstrom": [10.5, 10.5, 29.0], "elements": "Si Si O O O O O Si O O Si O O O Si O O O Si O O Si Si O O O O Si O O O O Si O Si O Si O Si O O O O O Si O Si Si Si O O Si Si O O O O O O Si O O O O O Si O Si Si O Si O O O O Hf O Hf Hf Hf O O O O O O Hf Hf Hf O O O Hf Hf Hf O O O O O Hf O O O O Hf Hf O O Hf O Hf O O O Hf Hf O O O Hf Hf O O Hf O Hf Hf O Hf O Hf O O O O O O O O O O O O O O O O O O Ce Ce O O Nb O O Nb O O O Ce O Ce O O Ce O Ce", "tags": "0001110101000000110010010001101100011110110111111000000001011011000101102221221221121121121221121121222211112222121212121211112221221111111122221111111111111111111111111", "positions_angstrom": [[7.484, 8.54, 5.978], [7.099, 0.85, 5.967], [1.597, 6.34, 5.636], [6.18, 1.009, 11.984], [5.641, 2.193, 14.128], [8.513, 10.506, 11.278], [4.735, 9.194, 8.644], [2.312, 10.361, 10.767], [6.748, 2.186, 5.1], [2.998, 1.042, 9.917], [2.865, 2.581, 6.103], [6.34, 3.605, 7.211], [8.898, 7.745, 6.025], [1.711, 3.65, 5.666], [1.023, 4.974, 6.277], [5.766, 0.5, 6.866], [6.9, 9.319, 14.108], [6.06, 3.62, 11.853], [5.43, 6.338, 5.742], [4.28, 2.982, 5.463], [9.955, 4.654, 9.529], [6.027, 9.98, 8.117], [9.657, 0.68, 7.797], [1.624, 3.212, 9.884], [5.428, 6.012, 7.357], [2.886, 7.628, 7.592], [1.308, 4.886, 7.879], [6.747, 8.154, 12.992], [2.922, 7.322, 13.462], [9.919, 5.189, 6.085], [6.615, 0.156, 9.476], [9.225, 3.608, 19.237], [6.574, 5.019, 7.993], [10.076, 2.051, 8.591], [5.82, 3.424, 5.67], [4.294, 3.255, 9.892], [6.921, 10.397, 11.041], [0.114, 6.51, 12.819], [4.233, 6.994, 14.408], [6.456, 7.503, 5.312], [4.307, 5.471, 11.257], [1.424, 6.345, 10.117], [7.07, 8.876, 7.526], [4.216, 8.283, 15.429], [5.242, 4.328, 10.645], [6.364, 4.848, 9.575], [9.666, 7.784, 12.517], [6.564, 2.42, 12.801], [9.81, 9.875, 10.518], [3.097, 2.569, 7.702], [2.08, 8.963, 5.506], [1.762, 10.338, 6.337], [2.645, 7.499, 5.988], [8.332, 1.097, 6.986], [2.472, 10.2, 7.781], [7.482, 9.965, 5.166], [10.321, 6.966, 8.036], [2.547, 8.932, 10.01], [4.007, 6.961, 5.298], [0.503, 5.787, 8.957], [3.138, 10.318, 12.152], [2.395, 1.121, 5.582], [9.549, 10.017, 8.923], [2.878, 0.434, 17.51], [0.201, 0.15, 6.666], [9.241, 6.435, 6.915], [7.943, 5.784, 7.606], [10.481, 3.104, 9.781], [3.154, 8.936, 8.514], [0.712, 0.083, 10.936], [2.984, 2.535, 9.31], [5.884, 4.93, 5.014], [5.523, 4.344, 21.79], [5.525, 7.844, 21.783], [8.05, 0.85, 21.984], [0.594, 4.345, 19.207], [8.047, 7.849, 21.981], [4.266, 0.844, 23.367], [6.08, 0.928, 19.701], [9.516, 4.346, 23.379], [2.796, 7.841, 21.974], [8.074, 2.588, 13.215], [1.778, 2.771, 20.121], [0.276, 0.857, 21.786], [9.184, 4.554, 14.908], [0.065, 3.816, 17.209], [4.268, 4.342, 23.373], [9.682, 5.664, 16.489], [2.624, 0.886, 19.44], [5.556, 2.596, 23.747], [8.031, 6.048, 17.732], [0.272, 4.344, 21.796], [9.516, 7.847, 23.368], [0.88, 7.678, 19.413], [9.173, 2.227, 17.368], [3.117, 2.59, 23.802], [1.414, 9.756, 20.164], [10.219, 1.181, 15.909], [0.308, 9.599, 23.73], [2.572, 4.426, 18.196], [1.684, 9.595, 22.263], [0.274, 7.843, 21.786], [2.8, 0.847, 21.977], [3.117, 9.592, 23.788], [8.383, 0.966, 18.784], [9.852, 10.681, 19.811], [7.328, 4.482, 19.06], [1.403, 5.963, 20.268], [8.366, 6.102, 23.801], [9.52, 0.848, 23.371], [5.527, 0.854, 21.788], [1.68, 2.594, 22.276], [2.704, 7.923, 18.696], [5.556, 9.595, 23.735], [4.284, 10.004, 19.561], [6.932, 6.097, 22.272], [3.908, 4.146, 19.767], [8.048, 4.347, 21.993], [1.275, 5.885, 15.788], [3.118, 6.097, 23.799], [4.222, 7.81, 20.021], [6.935, 9.599, 22.271], [0.709, 9.389, 16.416], [10.058, 8.957, 13.592], [7.612, 7.815, 18.836], [6.874, 2.678, 20.2], [4.265, 7.842, 23.362], [1.68, 6.091, 22.275], [8.369, 9.598, 23.799], [2.7, 4.379, 16.201], [0.307, 6.099, 23.747], [6.932, 2.598, 22.278], [0.475, 1.118, 18.516], [7.246, 6.217, 20.146], [1.428, 4.127, 12.928], [4.236, 2.08, 19.758], [5.547, 7.748, 18.558], [7.373, 3.274, 17.179], [5.763, 0.999, 17.753], [3.987, 5.578, 15.116], [8.368, 2.597, 23.806], [5.556, 6.096, 23.739], [0.308, 2.594, 23.75], [2.797, 4.343, 21.99], [4.01, 5.994, 20.466], [6.299, 8.985, 11.624], [7.781, 1.11, 15.961], [5.569, 7.145, 13.47], [4.57, 3.258, 16.4], [5.416, 4.476, 18.672], [4.84, 9.41, 17.26], [1.146, 7.946, 14.957], [9.533, 8.754, 19.213], [7.293, 8.953, 17.137], [5.995, 2.176, 16.202], [2.087, 2.549, 15.694], [4.948, 0.412, 15.631], [1.579, 0.76, 16.092], [6.993, 9.573, 20.139], [2.371, 10.384, 14.67], [8.101, 7.324, 12.707], [8.662, 9.683, 15.598], [9.887, 2.749, 11.216], [2.272, 5.707, 11.943], [9.543, 7.51, 15.71], [9.848, 8.323, 10.987], [9.736, 3.981, 13.014], [0.098, 6.244, 18.279], [4.486, 10.436, 13.71]]}, "run_times": ["melt and quench of 2 cells with the learned potential PET-MAD, 64 runs (169 atoms): 2,095 to 5,695 s each on 4 vCPUs (AMD EPYC, Intel Xeon).", "r²SCAN relaxation, 127 runs (169 atoms): 546 to 6,864 s each on 16 vCPUs (AMD EPYC, Intel Xeon).", "HSE06 single point, 4 runs (169 atoms): 672 to 1,962 s each on 16 vCPUs (AMD EPYC, Intel Xeon).", "r²SCAN relaxation, with no result as it passed its time limit: 21,604 s on 16 vCPUs (Intel Xeon)."]}